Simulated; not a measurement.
{"formula": "NiGe64", "space_group": "R-3m", "property": "orbital make-up of the electronic states", "method": {"name": "r²SCAN, with Löwdin's projections of the states", "program": "our DFT code", "known_error": "In our tests on 61 crystals, our DFT code and VASP agreed within 0.05 eV on a centre and 1 point on a share nine times in ten, but another choice of orbitals often changes a share by 10 to 60% of itself, and typically moves a centre by 0.1 eV, or by 0.3 for an early metal's d and 0.7 for a metal's p."}, "notes": ["Our DFT code projects the states on free atoms' orbitals, made orthogonal by Löwdin's method, and our own script averages over energy, so counts and shares are approximate.", "A shell's centre is the mean energy of the middle 80% of its filled states, over all its element's atoms, and its marks are the means around their 10% and 90% points. Its count includes its share of the bonds, so a formally empty shell has one too.", "Energies are from the valence-band top, and states are counted down to −12 eV, or −17 for Ge 4s and Ge 4p. A shell may have gaps between its marks, so its centre is a mean and needn't be a level. Weight in a distant band can pull a mark far out, and the centre too.", "The shares of the highest filled and the lowest empty state are means over any states that are degenerate with them. Those within 0.3 eV can differ, since a flatter band nearby can outweigh that state.", "The rest of the states lies in shells that aren't named, such as most elements' outer s, or in no orbital, as between the atoms. Most metals' empty p shells aren't projected on, so their neighbours' counts and shares take in part of that weight.", "The remaining notes are on the crystal's structure and ground state.", "In an intermetallic compound, boride, carbide or silicide of a transition metal, the gap in r²SCAN can be too wide as well as too narrow."], "caution": "Some of these results are doubtful; see the notes after them.", "values": {"filled_shells": {"Ni 3d": {"electrons_per_atom": 9.1, "centre_eV": -1.51, "lower_mark_eV": -3.5, "upper_mark_eV": -0.7}, "Ge 4s": {"electrons_per_atom": 1.3, "centre_eV": -9.51, "lower_mark_eV": -12.2, "upper_mark_eV": -5.2}, "Ge 4p": {"electrons_per_atom": 2.7, "centre_eV": -4.0, "lower_mark_eV": -9.5, "upper_mark_eV": -1.6}}, "shares_within_0.3_eV_of_the_valence_band_top_percent": {"Ge 4p": 81, "Ni 3d": 15, "Ge 4s": 2, "the rest": 2}, "shares_within_0.3_eV_of_the_conduction_band_bottom_percent": {"Ge 4s": 67, "Ge 4p": 29, "Ni 3d": 1, "the rest": 3}, "shares_of_the_highest_filled_state_percent": {"Ge 4p": 86, "Ni 3d": 8, "Ge 4s": 4, "the rest": 2}, "shares_of_the_lowest_empty_state_percent": {"Ge 4s": 98, "Ge 4p": 1, "the rest": 1}}, "structure": {"cell": {"a": 16.068, "c": 19.728}, "sites": [["Ni", "3a", 0, 0, 0], ["Ge", "6c", 0, 0, 0.1866], ["Ge", "6c", 0, 0, 0.3117], ["Ge", "18h", 0.0832, 0.9168, 0.354], ["Ge", "18h", 0.0832, 0.9168, 0.4788], ["Ge", "18h", 0.0838, 0.9162, 0.8534], ["Ge", "18h", 0.0851, 0.9149, 0.9778], ["Ge", "18h", 0.1665, 0.8335, 0.1475], ["Ge", "18h", 0.1663, 0.8337, 0.6438], ["Ge", "36i", 0.0003, 0.2503, 0.687], ["Ge", "36i", 0.0005, 0.2505, 0.8116]], "relaxed_in": "r²SCAN", "starting_structure": "a calculated one from the Open Quantum Materials Database"}, "ground_state": {"method": "r²SCAN", "program": "our DFT code", "energy_above_hull_meV_per_atom": 29, "magnetic_order": "none"}, "notes_on_the_results": {"notes": ["At the conduction-band bottom the band is so light that few k-points lie near it, so the shares within 0.3 eV of it may be off by 10 points."]}, "run_times": {"this_property": ["Our DFT code, r²SCAN single point with density of states (65 atoms, 3×3×3 k-mesh, 5×5×5 k-mesh for the density of states): 9.3 min on 16 vCPUs (Intel Xeon)."]}}